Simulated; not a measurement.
{"material": "amorphous Si₃₃Ge₃₂S₃₅", "nominal_atomic_percent": {"Ge": 32.0, "S": 35.0, "Si": 33.0}, "how_its_cells_were_made": "A learned potential (a NEP) cooled 6 melts of about 100 atoms (starting temperature 1200 K) at 0.7 K/ps, under 0.3 GPa, and another, PET-MAD, annealed them. VASP, in r²SCAN+rVV10 without spin, then relaxed each glass's atoms and volume at 0 K. The melts were cooled under a load, which was chosen to bring six trial glasses near their measured densities. So fast a quench leaves more disorder than a real glass has, and the composition may really crystallise or unmix.", "cells": 6, "density": {"method": "The volume that VASP's r²SCAN+rVV10 gave after the learned potential's quench.", "known_error": "It was about 4% under the measured density in 32 chalcogenide glasses and films.", "g_per_cm3": 3.1}, "thermal_conductivity": {"method": "Calculated by the harmonic theory of Allen and Feldman, in r²SCAN+rVV10 without spin, by our plane-wave PAW DFT code. That relaxed each cell's atoms again at its volume, to 0.003 eV/Å, and found its force constants by perturbation theory, at 300 eV and Γ. They were interpolated to 4×4×4 wavevectors, with the long-ranged forces of the Born charges. Those forces are left out in cells 1, 3 and 5, where the filled and empty levels at that k-point, which may be a defect's, lie within 0.5 eV, and the levels there are smeared by 0.05 eV. A mode's diffusivity sums its couplings to the others by the heat flux, and we gave that sum's delta function a Gaussian's standard deviation of 0.7 to 0.74 meV, which is four spacings of the lower half of the modes. The modes have Bose–Einstein statistics, and the structure is frozen at every temperature. Anharmonicity, the long free paths of sound waves, any electrons' heat and a film's interfaces are left out.", "known_error": "It usually reads low, and it failed its check on changes. For about 35 chalcogenide glasses and films at room temperature, it gave a median of about 0.75 of the measured value, and 0.6 to 1.15 for eight in ten. Most bulk selenides read about 0.7, as did Ge₂Sb₂Te₅, the best-measured film, while one laboratory's films and two Te-rich glasses mostly read high. It followed the changes among bulk Ge–Ga–Se glasses, but among like tellurides it did worse than assuming none. Other temperatures are unchecked, and many such glasses soften or crystallise below 600 K.", "numerical_tests": "In tests on about ten chalcogenide cells, another k-point moved the value at 300 K by up to 4%, and the recommended 500 eV by about 1% at most. Leaving out the Born charges' forces lowered it by 2 to 6%. VASP's force constants, with our own sum, gave 7% more in one cell. Twice the atoms moved GeSe₂'s by −1 ± 3%.", "at_300_k_w_per_m_k": 0.297, "its_standard_error_over_the_cells": 0.01, "by_cell_at_300_k_w_per_m_k": {"1": 0.276, "2": 0.282, "3": 0.292, "4": 0.34, "5": 0.313, "6": 0.279}, "thermal_diffusivity_at_300_k_mm2_per_s": 0.194, "by_temperature_w_per_m_k": {"100 K": 0.232, "150 K": 0.266, "200 K": 0.282, "250 K": 0.291, "300 K": 0.297, "400 K": 0.303, "500 K": 0.306, "600 K": 0.308}}, "minimum_thermal_conductivity": {"method": "Cahill and Pohl's formula, for comparison, with the speeds of sound from Voigt's averages of VASP's r²SCAN+rVV10 elastic constants. For those a learned potential proposed how the ions follow a strain.", "known_error": "It reads high. For about 35 chalcogenides, the value at 300 K was a median 1.3 times the measured one, and 1.1 to 2.1 for eight in ten. Such cells' Young's moduli average about 14% under the measured ones, so the speeds are probably a little low.", "longitudinal_and_transverse_speeds_km_per_s": [4.48, 2.63], "at_300_k_w_per_m_k": 0.62, "at_high_temperature_w_per_m_k": 0.66}, "thermodynamics": {"method": "Our harmonic sums over the same r²SCAN+rVV10 modes of our DFT code, at constant volume.", "known_error": "They weren't checked against measurements. They leave out anharmonicity, expansion, the glass transition and the configurational entropy.", "heat_capacity_j_per_g_k": {"100 K": 0.267, "150 K": 0.362, "200 K": 0.424, "250 K": 0.465, "300 K": 0.491, "400 K": 0.522, "500 K": 0.538, "600 K": 0.548}, "vibrational_entropy_at_300_k_j_per_k_and_mole_of_atoms": 27.5, "zero_point_energy_mev_per_atom": 47.0}, "vibrations": {"method": "Our sums over the same harmonic r²SCAN+rVV10 modes and Allen–Feldman diffusivities of our DFT code, with the cells pooled. A participation ratio is 1 where all atoms share a mode's energy equally.", "known_error": "They weren't checked against measurements. In four cells of various glasses, VASP's wavenumbers agreed within about 5 cm⁻¹ (root mean square). So small a cell describes the lowest band poorly, and overstates a localised mode's participation ratio.", "columns": ["per cent of the modes", "their mean diffusivity in mm²/s", "per cent of the conductivity at 300 K", "their mean participation ratio at Γ", "per cent of the infrared intensity at Γ, by the Born charges of cells 2, 4 and 6"], "by_wavenumber_per_cm": {"0 to 50": [3.0, 0.836, 14.9, 0.3, 0.2], "50 to 100": [15.2, 0.367, 32.9, 0.4, 2.1], "100 to 150": [16.0, 0.264, 24.6, 0.42, 3.0], "150 to 200": [11.9, 0.195, 13.1, 0.42, 4.2], "200 to 250": [10.1, 0.128, 7.0, 0.32, 3.4], "250 to 300": [8.1, 0.063, 2.6, 0.2, 5.0], "300 to 350": [6.6, 0.037, 1.2, 0.12, 7.3], "350 to 400": [7.0, 0.034, 1.1, 0.1, 7.6], "400 to 450": [6.2, 0.022, 0.6, 0.09, 13.4], "450 to 500": [7.3, 0.041, 1.2, 0.12, 28.0], "500 to 550": [6.3, 0.034, 0.8, 0.1, 18.2], "550 to 600": [2.2, 0.015, 0.1, 0.06, 7.4], "600 to 650": [0.1, 0.0, 0.0, 0.04, 0.1]}}, "dielectric_response": {"method": "Perturbation theory in r²SCAN+rVV10 by our DFT code, on one shifted k-point, with the ions' part from the harmonic modes at Γ. One soft mode can dominate that part in a cell, so these are medians over cells 2, 4 and 6.", "known_error": "These weren't checked against measurements, and defect levels in a quenched cell's gap can inflate them. In 99 chalcogenide cells the electronic constant was a median 6% above that of a method in VASP, and the static one 9%. In cells 2, 4 and 6, the program warned that the k-points may be too few for this response.", "electronic_dielectric_constant": 9.65, "static_dielectric_constant": 13.0, "mean_born_charges_e": {"Ge": 0.53, "S": -1.79, "Si": 1.38}}, "run_times": ["r²SCAN+rVV10 relaxation, perturbation theory and Allen–Feldman sums in our DFT code, 3 runs (100 atoms): 391 to 452 s each on 16 vCPUs (AMD EPYC).", "r²SCAN+rVV10 relaxation, perturbation theory with a field and Allen–Feldman sums in our DFT code, 3 runs (100 atoms): 454 to 469 s each on 16 vCPUs (AMD EPYC)."]}